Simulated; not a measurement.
{"formula": "Y2Pt8Sb", "space_group": "Amm2", "property": "relaxed structure and formation energy", "method": {"name": "r²SCAN", "program": "our DFT code", "known_error": "On alloys and other crystals with few anions or none in our tests, it missed measured formation enthalpies by 0.05 eV per atom and volumes by 1.5% on average. Its competing phases and elements may have used any of our builds. Put on one zero, their energies agreed within 0.13 meV per atom in nine of ten, but about one magnetic run in fifty ended in another state."}, "notes": ["The values with spin–orbit coupling rest on a further run, with no atom moved. All the others leave it out. In our tests on six compounds, our DFT code and VASP differed by 0.01 eV per atom on average in the coupling's effect on the formation energy.", "The hull is built from a list of measured and predicted phases of these elements, in the same method. Most of those were relaxed by a learned potential and then loosely by DFT, which in a few left the potential's cell as it was.", "In our tests the cohesive energies of 22 transition metals missed by 0.4 eV per atom on average, and a compound carries its elements' errors in proportion.", "The states at the Fermi level are averaged over about 0.1 eV.", "A label such as Pt1 counts that element's sites, in the structure's order.", "The formation energy is relative to hcp Y (ferromagnetic in r²SCAN, unlike the real metal; the moments lower that metal by about 40 meV per Y atom), fcc Pt and rhombohedral Sb.", "Our list of phases has no other structure of this formula, so none was compared."], "structure": {"cell": {"a": 4.259, "b": 17.435, "c": 5.702}, "sites": [["Y", "4d", 0, 0.1318, 0], ["Pt", "2a", 0, 0, 0.3841], ["Pt", "2b", 0.5, 0, 0.0855], ["Pt", "4d", 0, 0.2034, 0.4686], ["Pt", "4e", 0.5, 0.1169, 0.4008], ["Pt", "4e", 0.5, 0.2405, 0.7205], ["Sb", "2b", 0.5, 0, 0.6617]], "relaxed_in": "r²SCAN", "before_relaxation": {"source": "a guess, made by putting other elements into a structure that a learned potential had relaxed, and scaling its cell", "space_group": "Amm2", "cell": {"a": 4.304, "b": 17.602, "c": 5.543}, "sites": [["Y", "4d", 0, 0.1291, 0], ["Pt", "2a", 0, 0, 0.4249], ["Pt", "2b", 0.5, 0, 0.0971], ["Pt", "4d", 0, 0.2012, 0.488], ["Pt", "4e", 0.5, 0.1129, 0.44], ["Pt", "4e", 0.5, 0.2451, 0.7385], ["Sb", "2b", 0.5, 0, 0.6814]]}}, "values": {"formation_energy_eV_per_atom": -0.793, "energy_above_hull_meV_per_atom": 88, "cohesive_energy_eV_per_atom": 5.9, "band_gap_eV": 0.0, "states_at_fermi_level_per_eV_per_atom": 0.42, "unenhanced_sommerfeld_coefficient_mJ_per_K2_per_mol_of_atoms": 0.98, "density_g_per_cm3": 14.59, "volume_Å3_per_atom": 19.24, "magnetic_order": "none", "formation_energy_with_spin_orbit_eV_per_atom": -0.76, "band_gap_with_spin_orbit_eV": 0.0, "states_at_fermi_level_with_spin_orbit_per_eV_per_atom": 0.43, "dimensions_of_bonding": 3, "is_polar": true, "nearest_neighbours_Å": {"Pt–Sb": 2.42, "Pt–Pt": 2.64, "Y–Pt": 2.88}, "neighbours": {"Y": "12 Pt at 2.88 to 3.33 Å and 2 Sb at 3.68 Å", "Pt1": "2 Sb at 2.65 Å, 6 Pt (2 at 2.73 and 4 at 2.95 Å) and 2 Y at 3.17 Å", "Pt2": "1 Sb at 2.42 Å, 4 Pt (2 at 2.72 and 2 at 2.73 Å) and 4 Y at 3.17 Å", "Pt3": "6 Pt (2 at 2.64, 2 at 2.65 and 2 at 2.74 Å) and 3 Y (1 at 2.88, 1 at 2.95 and 1 at 3.28 Å)", "Pt4": "1 Sb at 2.52 Å, 7 Pt at 2.64 to 2.95 Å and 2 Y at 3.13 Å", "Pt5": "8 Pt at 2.65 to 2.87 Å and 4 Y (2 at 3.27 and 2 at 3.33 Å)", "Sb": "5 Pt (1 at 2.42, 2 at 2.52 and 2 at 2.65 Å) and 4 Y at 3.68 Å [1 more Pt at 3.29 Å]"}, "lowest_mixture_of_other_formulas": [{"formula": "YPt5Sb", "space_group": "P4/mmm", "share_of_atoms": 0.636, "formation_energy_eV_per_atom": -0.78, "structure_is_by_analogy": true}, {"formula": "YPt3", "space_group": "Pm-3m", "share_of_atoms": 0.364, "formation_energy_eV_per_atom": -1.057, "structure_is_from": "the Materials Project"}], "energy_above_that_mixture_meV_per_atom": 88}, "notes_on_the_results": {"notes": ["DFT reaches this structure both by itself and after a learned potential has taken the relaxation's first steps. No distortion of lower symmetry was looked for, except any that an order of spins or orbitals brings, so the crystal may be unstable against one.", "No lower state came from starting with parallel spins."]}, "run_times": {"relaxation_and_ground_state": ["The learned potential PET-MAD, first guess at the structure, which DFT may not use (11 atoms): 12 s on 4 vCPUs (AMD EPYC).", "Our DFT code, r²SCAN single point, 6 runs (11 atoms): from 13 s (168 k-points, light settings) to 55 s (384 k-points) on 4 vCPUs (Intel Xeon), summing to 3.1 min.", "Our DFT code, r²SCAN relaxation (11 atoms, 224 k-points, 6 steps): 14 s on 16 vCPUs (AMD EPYC).", "Our DFT code, r²SCAN relaxation (11 atoms, 80 k-points, 6 steps): 56 s on 4 vCPUs (Intel Xeon).", "Our DFT code, r²SCAN single point with band energies (11 atoms, 240 k-points, bands at 186 k-points): 31 s on 16 vCPUs (Intel Xeon).", "Our DFT code, r²SCAN single point with density of states (11 atoms, 105 k-points, 840-point k-mesh for the density of states): 29 s on 16 vCPUs (Intel Xeon).", "Our DFT code, r²SCAN+SOC single point with density of states (11 atoms, 105 k-points, 840-point k-mesh for the density of states): 97 s on 16 vCPUs (Intel Xeon).", "Together these used 63 vCPU-minutes."]}}